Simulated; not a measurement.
{"formula": "SrCaBi2", "space_group": "P4/mmm", "property": "plasma frequency and Fermi velocity", "method": {"name": "r²SCAN+rVV10", "program": "The DFT code and BoltzTraP2 26.3.1", "known_error": "In our tests on 28 metals, its plasma frequencies missed the measured ones by 13% in the median and were mostly too high, most of all in the magnets Fe and FeSn, at 1.7 and 2.6 times the measured."}, "notes": ["BoltzTraP2 interpolated the bands from 164 irreducible k-points. The sums over the Fermi surface are at 300 K, without spin–orbit coupling. The plasma frequency is Drude's, unscreened. All electrons are taken to have one mean free path λ, which isn't calculated. Correlations that make electrons heavier are left out."], "structure": {"cell": {"a": 5.394, "c": 4.429}, "sites": [["Sr", "1a", 0, 0, 0], ["Ca", "1c", 0.5, 0.5, 0], ["Bi", "2e", 0, 0.5, 0.5]], "relaxed_in": "r²SCAN+rVV10", "starting_structure": "a calculated one from the Alexandria database"}, "values": {"plasma_frequency_eV": 6.16, "rms_fermi_velocity_1e5_m_per_s": 11.7, "resistivity_times_mean_free_path_1e-16_ohm_m2": 15.5, "lowest_plasma_frequency_eV": 1.92, "highest_plasma_frequency_eV": 7.42, "resistivity_times_mean_free_path_along_best_axis_1e-16_ohm_m2": 10.8, "resistivity_times_mean_free_path_along_worst_axis_1e-16_ohm_m2": 129}, "ground_state": {"method": "r²SCAN+rVV10", "program": "dft", "energy_above_hull_meV_per_atom": 99, "magnetic_order": "none"}, "notes_on_the_results": {"notes": ["The plasma frequency is 7.42 eV in the ab plane and 1.92 along c, with a root mean square of 6.16. On their own k-mesh, these sums have 0.34 states per eV and atom at the Fermi level.", "The resistivity times λ is 10.8 × 10⁻¹⁶ Ω m² in the ab plane and 129 along c, with a harmonic mean of 15.5."]}, "run_times": {"this_property": ["r²SCAN+rVV10 single point with band energies, 2 runs (4 atoms, 350 k-points): 8 s (bands at 70 k-points) and 9 s (bands at 164 k-points) on 4 vCPUs (Intel Xeon).", "r²SCAN+rVV10 single point with band energies (4 atoms, 350 k-points, bands at 320 k-points): 5 s on 16 vCPUs (AMD EPYC).", "BoltzTraP2, band interpolation and Boltzmann transport, 2 runs (4 atoms, 4 bands): 12 s (70 irreducible k-points) and 12 s (164 irreducible k-points) on 4 vCPUs (Intel Xeon).", "Together these used 4.1 vCPU-minutes."]}}